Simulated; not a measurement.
{"formula": "LiNbO3", "space_group": "R3c", "property": "point defect", "of": {"defect": "W on Nb's site"}, "method": {"name": "HSE06 supercell at one k-point, with the atoms relaxed from where r²SCAN left them after a search in PBEsol, and corrected for its size, with r²SCAN's changes of energy in a larger supercell of 190 atoms", "program": "VASP 6.6.1, with our DFT code for the band gap and the permittivities, and pydefect 0.10.1 for the correction", "known_error": "Twenty donors' levels were 0.13 eV from measured ones on average, but the eight deeper than 0.1 eV were 0.3 off and the worst 1.2; those tests had no larger supercell and no relaxation in the hybrid."}, "notes": ["Charges from +1 to −3 were calculated, in a supercell of 80 atoms whose images lie 10.3 Å apart. There, at one mean-value k-point, away from Γ, VASP relaxed 20 defect structures with PBEsol, and then, with r²SCAN, the best at each charge that the defect held. A relaxation stops, often at its first step in the second functional, once it is predicted to gain under 4 meV more in the first or 8 meV in the second, and that gain is counted. One that runs out of steps may have up to 50 meV left. The size correction (after Kumagai and Oba) uses a static permittivity of 24 to 39 by axis.", "Only the nearest neighbours are listed, so longer bonds may be left out.", "In such a compound of Nb, HSE06's gap may be too wide as well as too narrow, and the levels' depths err with it.", "The remaining notes are on the crystal's structure and ground state.", "In a wide-gap oxide of Ti, V, Nb, Ta, Mo or W, the gap in r²SCAN is typically 0 to 15% below the measured edge of absorption, by our tests."], "caution": "Some of these results are doubtful; see the notes after them.", "values": {"host_band_gap_eV": 5.12, "stable_charges": null, "transition_levels": [{"charges": "+1/0", "above_valence_band_eV": 4.17, "below_conduction_band_eV": 0.95}, {"charges": "0/-2", "above_valence_band_eV": null, "below_conduction_band_eV": null}], "capture_of_a_carrier": {"charge_before": 0, "captures": "hole", "zero_phonon_line_eV": 4.17, "relaxation_energy_eV": 1.02, "mean_phonon_energy_meV": 86, "huang_rhys_factor": 11.8, "classical_barrier_to_nonradiative_capture_eV": 2.45, "emission_peak_if_radiative_eV": 3.15, "emission_width_at_300_K_eV": 0.72}}, "structure": {"cell": {"a": 5.137, "c": 13.885}, "sites": [["Li", "6a", 0, 0, 0], ["Nb", "6a", 0, 0, 0.2178], ["O", "18b", 0.0448, 0.3436, 0.2808]], "relaxed_in": "r²SCAN", "starting_structure": "a measured one from the Crystallography Open Database"}, "ground_state": {"method": "r²SCAN", "program": "our DFT code", "energy_above_hull_meV_per_atom": 0, "magnetic_order": "none"}, "notes_on_the_results": {"notes": ["VASP then relaxed the perfect cell and five of the defect's structures in HSE06, on the same lattice. The perfect cell's atoms moved by up to 0.03 Å, which gained 0.18 eV, and the defect's structures were given the same moves beforehand. The valence-band top is the perfect cell's highest level, moved by r²SCAN's step from its k-point to the true top. The gap of 5.12 eV is HSE06's by our DFT code on r²SCAN's structure, plus the 0.09 eV by which relaxing widened it at the cell's k-point.", "The study in r²SCAN has these doubts. At a charge of −2, but for the move of the conduction-band bottom to HSE06's, electrons are bound hardly more deeply than in the perfect crystal, if at all, and may lie on the host. So that charge isn't counted. The closed shell at a charge of −1 came out unstable beside a stable open one, from whose structure it wasn't started. So a lower form or spin of it may have been missed, and its energy and levels aren't settled. Whether a charge more negative than −1 is stable isn't known, since that turns on an energy that this method can't give. The hybrid started only from its structures, so a level beside a charge of −1 and −2 isn't settled here either.", "A carrier is widely spread in the hybrid. In so small a cell its exchange with itself and the size correction then make its level too deep, so that isn't settled.", "A charge of −3 isn't counted, since its last carriers are probably the band's own, which only so small a cell holds near the defect.", "With r²SCAN, VASP also relaxed the states that are stable or nearly so in a larger supercell, of 190 atoms whose images lie 13.7 Å apart, and corrected them likewise. That changed their energies by +0.01 eV at +1, +0.03 eV at 0, +0.16 eV at −1, +0.08 eV at −2 and +0.06 eV at −3. HSE06 wasn't run in that cell, and its energies at those charges are given the same changes.", "As the Fermi level rises through the gap, the defect's charge seems to go from +1 to 0, then −2, then −3. (+1/0) lies 4.17 eV above the valence-band top and 0.95 eV below the conduction-band bottom. (0/−2) isn't settled, and came out 4.53 eV above the valence-band top and 0.59 eV below the conduction-band bottom. It takes more than one electron at once (negative U), and there the charge −1 lies 0.14 eV higher. (−2/−3) isn't settled, and came out 4.89 eV above the valence-band top and 0.23 eV below the conduction-band bottom.", "Counting from the valence-band top, the study from r²SCAN's energies, in HSE06's gap of 5.03 eV on r²SCAN's structure, has (+1/0) at 4.24 eV; (0/−2) at 4.81 eV. Not all of that study's levels are settled.", "At a charge of +1, it has 6 O at 1.81 to 2.05 Å, where Nb had 6 O at 1.86 to 2.14 Å. At a charge of 0, with one unpaired electron and 70% of the atoms' spin on one W, it has 6 O at 1.81 to 2.05 Å, where Nb had 6 O at 1.86 to 2.14 Å. At a charge of −2, with one unpaired electron and 58% of the atoms' spin on one W, it has 6 O at 1.93 to 2.03 Å, where Nb had 6 O at 1.86 to 2.14 Å. At a charge of −3, it has 6 O at 1.93 to 1.99 Å, where Nb had 6 O at 1.86 to 2.14 Å.", "The defect's own relaxation in HSE06 gained 0.02 eV at +1, 0.11 eV at 0, 0.03 eV at −1, 0.13 eV at −2 and 0.05 eV at −3. At a charge of −2 and −3 a carrier has a wide orbital, which in so small a cell gains up to 0.15 eV too much by exchange with itself, so it may be bound that much less.", "At a charge of 0 the defect can capture a hole from the valence-band top, which frees 4.17 eV. The atoms then move, by 2.0 amu^½ Å in mass-weighted distance, and give 1.02 eV to phonons, so the emission peaks at 3.15 eV. Of that relaxation, 0.36 eV is the correction for the cell's size, mostly for the ions' polarisation beyond it. The motion and its forces are only those within the cell. By the forces that set off that motion, the phonons' mean energy is 86 meV, and so the Huang–Rhys factor is 12. That makes the band 0.70 eV wide at half its height in the cold, and 0.72 eV at 300 K. The two states' parabolas cross 2.4 eV up, which is the classical barrier to capture without light. Any error in HSE06's gap passes into these energies. Stiff modes rule the phonons' mean energy, so the Huang–Rhys factor is a lower bound. In our one test, HSE06 put the emission of C in GaN 0.6 eV too low.", "Where W has a partly filled d or f shell, its levels are less sure, since its starting structures and spins are r²SCAN's, and a hybrid too can misplace such a shell. That near the conduction-band bottom, and at so high a charge, (−2/−3) may not lie in the gap at all, given the error of the correction for the cell's size."]}, "run_times": {"this_property": ["Our DFT code, r²SCAN single point (10 atoms, 108 k-points): 6 s on 4 vCPUs (AMD EPYC).", "Our DFT code, HSE06 single point with band energies (10 atoms, 4×4×4 k-mesh, bands at 5 k-points): 23 s on 16 vCPUs (AMD EPYC).", "Our DFT code, r²SCAN single point with band energies (10 atoms, 6×6×6 k-mesh, bands at 4 k-points): 8 s on 4 vCPUs (AMD EPYC).", "Our DFT code, r²SCAN DFPT Γ-point phonons, permittivity and Born charges with their ground state (10 atoms, 108 k-points, 108-point k-mesh for the density and further k-points of its own for the field's response): 26 s on 4 vCPUs (AMD EPYC 9R45).", "pydefect, finite-size charge corrections, 32 runs: 2 to 4 s each on 4 vCPUs, summing to 80 s.", "Its runs, timed or not, include those on the perfect crystal, and the semilocal search for the defect's structures."]}}